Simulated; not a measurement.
{"formula": "MgTi3O6", "space_group": "R-3", "property": "a calculation that gave no result", "of": {"calculation": "a fit to the energies of spin orders", "settings": {"transition": "Néel"}}, "method": {"name": "a fit to the energies of spin orders, for the crystal as relaxed in r²SCAN+U (U = 1.4 eV on Ti)", "program": "The DFT code for the ground state"}, "notes": ["Those differ slightly, which adds to the error of any difference between the runs, and can by itself fail a check.", "The remaining notes are on the crystal's structure and ground state.", "r²SCAN+U can choose the wrong magnetic order, or give one to a crystal that really has none.", "A U can give moments to a compound with one d electron that really has none, as it does the metal SrVO₃, and VO₂, whose ions really pair."], "structure": {"cell": {"a": 5.225, "c": 13.781}, "sites": [["Mg", "3a", 0, 0, 0], ["Ti", "3b", 0, 0, 0.5], ["Ti", "6c", 0, 0, 0.3106], ["O", "18f", -0.003, 0.303, 0.4094]], "relaxed_in": "r²SCAN+U (U = 1.4 eV on Ti)", "starting_structure": "a calculated one from the Alexandria database"}, "ground_state": {"method": "r²SCAN+U", "program": "dft", "energy_above_hull_meV_per_atom": 79, "magnetic_order": "antiferromagnetic"}, "notes_on_the_results": {"notes": ["The calculation in r²SCAN+U (U = 1.4 eV on Ti) gave no ordering temperature. The couplings were to be fitted to the energies of collinear orders. 13 runs were made, in cells of up to 20 atoms, of which 9 are left out, for moments that changed their sizes or directions. The k-meshes have 48 to 98 points. That leaves too few to fix the couplings, so there are no values. Spins that turn over or change size with their order don't follow a Heisenberg model.", "The remaining notes are on the crystal's structure and ground state.", "Another structure of this formula, one from the Materials Project in space group Cm, lies 30 meV per atom below the crystal."]}, "run_times": {"this_calculation": ["r²SCAN+U single point, 5 runs (spin-polarised): from 12 s to 17 s (both of those: 20 atoms, 49 k-points) on 4 vCPUs (AMD EPYC), summing to 72 s.", "r²SCAN+U single point, 6 runs (20 atoms, spin-polarised): from 10 s (60 k-points) to 16 s (48 k-points) on 16 vCPUs (AMD EPYC), summing to 78 s.", "r²SCAN+U single point (20 atoms, 49 k-points, spin-polarised): 76 s on 4 vCPUs (AMD EPYC).", "r²SCAN+U single point (20 atoms, 60 k-points, spin-polarised): 48 s on 16 vCPUs (AMD EPYC).", "Together these used 43 vCPU-minutes."]}}